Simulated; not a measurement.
{"formula": "NbFe4P2", "space_group": "P4_2/mnm", "property": "orbital make-up of the electronic states", "method": {"name": "r²SCAN, with Löwdin's projections of the states", "program": "our DFT code", "known_error": "In our tests on 61 crystals, our DFT code and VASP agreed within 0.05 eV on a centre and 1 point on a share nine times in ten, but another choice of orbitals often changes a share by 10 to 60% of itself, and typically moves a centre by 0.1 eV, or by 0.3 for an early metal's d and 0.7 for a metal's p."}, "notes": ["Our DFT code projects the states on free atoms' orbitals, made orthogonal by Löwdin's method, and our own script averages over energy, so counts and shares are approximate.", "A shell's centre is the mean energy of the middle 80% of its filled states, over all its element's atoms, and its marks are the means around their 10% and 90% points. Its count includes its share of the bonds, so a formally empty shell has one too.", "Energies are from the Fermi level, and states are counted down to −12 eV, or −17 for Nb 4d and P 3p. A shell may have gaps between its marks, so its centre is a mean and needn't be a level. Weight in a distant band can pull a mark far out, and the centre too.", "Densities of states are of both spins, and are converged to about 5%, except beside narrow peaks and in dips. Those at the Fermi level are averaged over about 0.1 eV, so beside a steep edge they take in its tail.", "The rest of the states lies in shells that aren't named, such as most elements' outer s, or in no orbital, as between the atoms. Most metals' empty p shells aren't projected on, so their neighbours' counts and shares take in part of that weight.", "The remaining notes are on the crystal's structure and ground state.", "r²SCAN puts the magnetic metals Cr, Fe and Co too low in energy beside many of their compounds, so one that has been made can seem unstable, most of all where that element is among its competing phases.", "r²SCAN can give a metal moments that are too large, or that the real one lacks, and can choose the wrong order."], "structure": {"cell": {"a": 6.831, "c": 3.637}, "sites": [["Nb", "2a", 0, 0, 0], ["Fe", "8i", 0.1606, 0.5912, 0], ["P", "4f", 0.2879, 0.2879, 0]], "relaxed_in": "r²SCAN", "starting_structure": "a calculated one, made by putting other elements into a structure from the Materials Project or the Crystallography Open Database and relaxing it with the learned potential PET-OMat"}, "values": {"filled_shells": {"Nb 4d": {"electrons_per_atom": 4.4, "centre_eV": -2.98, "lower_mark_eV": -7.6, "upper_mark_eV": -0.6}, "Fe 3d": {"electrons_per_atom": 6.8, "centre_eV": -2.67, "lower_mark_eV": -5.2, "upper_mark_eV": -0.8}, "P 3p": {"electrons_per_atom": 3.8, "centre_eV": -5.68, "lower_mark_eV": -7.5, "upper_mark_eV": -2.6}}, "states_at_the_fermi_level_per_eV_per_atom": 0.56, "mean_states_per_eV_per_atom_in_ranges_from_the_fermi_level": {"−1.5 to 0 eV": 0.84, "−0.3 to 0 eV": 0.61, "0 to 0.3 eV": 0.64, "0 to 1.5 eV": 0.73}, "shares_at_the_fermi_level_percent": {"Fe 3d": 71, "Nb 4d": 17, "P 3p": 5, "the rest": 7}, "states_at_the_fermi_level_per_eV_per_atom_of_its_element": {"Nb 4d": 0.67, "Fe 3d": 0.69, "P 3p": 0.096}}, "ground_state": {"method": "r²SCAN", "program": "our DFT code", "energy_above_hull_meV_per_atom": 73, "magnetic_order": "ferromagnetic"}, "notes_on_the_results": {"notes": ["Within 1.5 eV of the Fermi level the density of states, per eV and atom and averaged over about 0.1 eV, is highest (1.28) at the upper end of that range. Within 1.5 eV of the Fermi level it is lowest (0.47) at +0.65 eV."]}, "run_times": {"this_property": ["Our DFT code, r²SCAN single point with density of states (14 atoms, 250 k-points, 1,800-point k-mesh for the density of states, spin-polarised): 41 s on 16 vCPUs (AMD EPYC)."]}}